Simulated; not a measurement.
{"formula": "K2Pb2O3", "space_group": "I2_13", "property": "Seebeck coefficient against doping and temperature", "of": {"carriers": "holes"}, "method": {"name": "Boltzmann equation at a constant relaxation time, on r²SCAN's bands with spin–orbit coupling", "program": "The DFT code and BoltzTraP2 26.3.1", "known_error": "In our only tests with gaps over 1 eV in r²SCAN, on three oxides and TiCoSb, whose gaps reach 2.2 eV, it fell short of all 14 measured coefficients, typically by a third."}, "notes": ["BoltzTraP2 interpolated the bands from 78 k-points that symmetry leaves distinct, and misses further points near the edges by about 1 meV.", "Each mass is that of one parabolic band with as many holes and the same conductivity or Seebeck coefficient.", "While one sign of carrier conducts, the coefficient depends on how the relaxation time changes with energy, and not on its length. The second set of values has scattering in proportion to the density of states, which in doped crystals missed measurements by more, nearly always falling short, and sometimes had the wrong sign.", "The highest power factor is sought among the dopings of 10¹⁷ to 10²¹ per cm³ that give the coefficient the carriers' own sign, and leave the Fermi level within 0.5 eV of the gap.", "Doping only moves the Fermi level in the static crystal's bands, which is crude at 10²¹ per cm³. Phonon drag and polarons are left out, and whether the crystal can be so doped or so heated isn't calculated.", "The remaining notes are on the crystal's structure and ground state.", "The gap in r²SCAN is typically 20 to 30% too narrow, by our tests.", "With spin–orbit coupling a gap in r²SCAN is usually too narrow, so it needn't be nearer the real one than the gap without."], "caution": "Some of these results are doubtful; see the notes after them.", "structure": {"cell": {"a": 8.45}, "sites": [["K", "8a", 0.0239, 0.0239, 0.0239], ["Pb", "8a", 0.2567, 0.2567, 0.2567], ["O", "12b", 0.2858, 0, 0.25]], "relaxed_in": "r²SCAN", "starting_structure": "a measured one from the Crystallography Open Database"}, "values": {"net_doping_per_cm3": [1e+18, 1e+19, 1e+20, 1e+21], "seebeck_coefficient_microvolt_per_K": {"300 K": [348, 165, 50, null], "600 K": [443, 251, 97, null], "900 K": [503, 308, 139, null]}, "seebeck_coefficient_with_scattering_by_density_of_states_microvolt_per_K": {"300 K": [294, 118, 18, null], "600 K": [382, 192, 44, null], "900 K": [435, 241, 72, null]}, "conductivity_over_relaxation_time_1e18_per_ohm_m_s": {"300 K": [0.081, 0.79, 6.3, null], "600 K": [0.073, 0.71, 6.0, null], "900 K": [0.065, 0.64, 5.5, null]}, "undoped_seebeck_coefficient_microvolt_per_K": {"900 K": 173}, "undoped_seebeck_coefficient_with_scattering_by_density_of_states_microvolt_per_K": {"900 K": 440}, "undoped_conductivity_over_relaxation_time_1e18_per_ohm_m_s": {"900 K": 0.00058}, "undoped_carriers_of_each_sign_per_cm3": {"900 K": 5400000000000000.0}, "fermi_level_below_the_valence_band_top_eV": {"300 K": [-0.04, 0.04, 0.21, null], "600 K": [-0.14, -0.01, 0.19, null], "900 K": [-0.26, -0.08, 0.16, null]}, "conductivity_mass_in_electron_masses": {"300 K": [0.35, 0.36, 0.45, null], "600 K": [0.39, 0.4, 0.47, null], "900 K": [0.43, 0.44, 0.51, null]}, "seebeck_mass_in_electron_masses": {"300 K": [0.32, 0.33, 0.36, null], "600 K": [0.34, 0.34, 0.37, null], "900 K": [0.36, 0.36, 0.39, null]}, "highest_power_factor_over_relaxation_time_1e10_W_per_m_K2_s": {"300 K": 2.2, "600 K": 5.9, "900 K": 11}, "doping_at_that_power_factor_per_cm3": {"300 K": 2e+19, "600 K": 5e+19, "900 K": 1e+20}, "seebeck_coefficient_at_that_power_factor_microvolt_per_K": {"300 K": 137, "600 K": 135, "900 K": 137}, "gap_of_these_bands_eV": 1.39}, "ground_state": {"method": "r²SCAN", "program": "dft", "energy_above_hull_meV_per_atom": 0, "magnetic_order": "none"}, "notes_on_the_results": {"notes": ["The bands have a gap of 1.39 eV, against a gap of 1.99 eV without spin–orbit coupling.", "Within 0.3 eV of their top, the valence bands have maxima at H (one valley). Valleys with a barrier of under 15 meV between them count as one.", "The undoped values hang on the gap, and the coefficient above all on the assumption that electrons and holes have the same relaxation time. At 900 K they hold only for a perfect crystal, since a real one's defects can outnumber so few carriers. At 300 and 600 K the gap is too wide for the sums to give them.", "A null Seebeck coefficient at one doping is where the Fermi level would lie over 0.5 eV beyond the gap, which wasn't calculated.", "The remaining notes are on the crystal's structure and ground state.", "Learned potentials relaxed some other structures of this formula and put them higher, and DFT didn't calculate them, so one may still be lower."]}, "run_times": {"this_property": ["r²SCAN+SOC single point with band energies, 3 runs (14 atoms, 32 k-points): from 20 s (bands at 31 k-points) to 57 s (bands at 54 k-points) on 16 vCPUs (Intel Xeon), summing to 1.7 min.", "r²SCAN+SOC single point with band energies (14 atoms, 32 k-points, bands at 2 k-points): 29 s on 4 vCPUs (Intel Xeon).", "BoltzTraP2, band interpolation and Boltzmann transport (14 atoms, 12 bands, 78 irreducible k-points): 4 s on 4 vCPUs (AMD EPYC).", "BoltzTraP2, band interpolation and search for valleys (14 atoms, 12 bands, 78 irreducible k-points): 4 s on 4 vCPUs (AMD EPYC).", "Together these used 30 vCPU-minutes."]}}